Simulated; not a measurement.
{"formula": "LaFe2AsN", "space_group": "Cmcm", "property": "surface energy and work function", "of": {"face": "(1 0 0)", "termination": "LaFe2AsN, with LaFe2AsN at 1.87 Å beneath it as cut"}, "method": {"name": "r²SCAN on a slab", "program": "dft", "known_error": "In our r²SCAN tests on four faces of Fe and Ni, work functions were 0.25 to 1.0 eV too low, and Fe's mean surface energy matched measurement; other magnets' are untested."}, "notes": ["The slab was started in the crystal's magnetic order, and no other was tried at the face.", "The surface stress is rough: in our test on one face of a metal, it went from 0.8 to 1.9 N/m with the mesh and the thickness.", "The moments are sizes, for each element's outermost atoms, however deep those lie. Each is within a sphere whose radius is about 0.4 of its atom's shortest bond, so a change in that bond at the face changes the value by that alone.", "The cut breaks 19.3 La–Fe (3.23 to 3.35 Å), 9.7 Fe–As (2.51 Å), 9.7 La–N (2.67 Å), 4.8 Fe–Fe (2.66 Å), 4.8 La–As (3.15 Å) and 4.8 La–La (3.73 Å) bonds per nm², for the two new faces together.", "The slab is bare and stoichiometric. A learned potential (PET-OMat) chose its cut and starting positions, from which r²SCAN relaxed it. A reconstruction may have been missed, and no other thickness was tried.", "The remaining notes are on the crystal's structure and ground state.", "r²SCAN can give a metal moments that are too large, or that the real one lacks, and can choose the wrong order."], "values": {"surface_energy_J_per_m2": 1.34, "work_function_eV": 3.38, "tensile_surface_stress_averaged_over_directions_N_per_m": 0.3, "outer_atoms_move_out_from_slab_middle_A": {"As": 0.18, "Fe": -0.2, "N": -0.27, "La": -0.12}, "moment_within_spheres_of_topmost_atoms_μB": {"Fe": 2.55}, "their_moment_within_spheres_in_the_crystal_μB": {"Fe": 2.6}}, "structure": {"cell": {"a": 3.733, "b": 11.124, "c": 7.448}, "sites": [["La", "4c", 0, 0.4615, 0.25], ["Fe", "8f", 0, 0.1702, 0.0452], ["As", "4c", 0, 0.7333, 0.25], ["N", "4a", 0, 0, 0]], "relaxed_in": "r²SCAN", "starting_structure": "a calculated one from the Materials Project", "slab": {"atoms": 60, "thickness_A": 11.2, "surface_cell": {"a": 7.45, "b": 11.12, "gamma": 90.0}}}, "ground_state": {"method": "r²SCAN", "program": "dft", "energy_above_hull_meV_per_atom": 3, "magnetic_order": "antiferromagnetic"}, "run_times": {"this_property": ["The learned potential PET-OMat, first guess at the structure, which DFT may not use (20 atoms): 12 s on 4 vCPUs (AMD EPYC).", "The learned potential PET-OMat, screening and relaxations of candidate slabs, 4 runs: from 40 s to 3.1 min (both of those: at most 96 atoms, 1 face) on 16 vCPUs, summing to 8.6 min.", "r²SCAN relaxation in a fixed cell (100 atoms, 16 k-points, spin-polarised, cell with vacuum, 6 steps): 6.1 min on 32 vCPUs (AMD EPYC).", "r²SCAN relaxation in a fixed cell, 3 runs (spin-polarised, cell with vacuum, 6 steps): from 3.2 min (60 atoms, 20 k-points) to 6.3 min (40 atoms, 40 k-points) on 16 vCPUs (AMD EPYC), summing to 14 min.", "r²SCAN single point (100 atoms, 30 k-points, spin-polarised, cell with vacuum): 6.5 min on 32 vCPUs (AMD EPYC).", "r²SCAN single point, 6 runs (spin-polarised): from 44 s (20 atoms, 675 k-points) to 4.7 min (40 atoms, 75 k-points, cell with vacuum) on 16 vCPUs (AMD EPYC), summing to 17 min.", "Together these used 17 vCPU-hours.", "These runs were for 4 cuts of its faces together."]}}